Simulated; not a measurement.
{"formula": "Pd3Ag3Au2", "space_group": "Pmmm", "property": "Bader charges", "method": {"name": "r²SCAN, with Bader's analysis of the density", "program": "our DFT code", "known_error": "In our tests on over 100 crystals, our DFT code's and VASP's mean charges of an element differed by 0.01 e in the median, and by about 0.3 e at most, in perchlorates, where our DFT code's match a calculation with all the electrons."}, "notes": ["Sites are numbered by element in the order of the structure's list, and are given only where an element's atoms differ by 0.05 e or more.", "A Bader charge is not an oxidation state: in a salt it's usually smaller, and in an alloy it also counts how the atoms share the space.", "Our own script averages the atoms' charges, and gives any maximum of the density on a bond between two like atoms of a non-metal or metalloid to those atoms.", "Electrons between the atoms, as in an electride, count as an atom's unless the density has a maximum there.", "The values leave out spin–orbit coupling."], "values": {"mean_charges_e": {"Pd": -0.05, "Ag": 0.2, "Au": -0.23}, "charges_of_unlike_sites_e": {"Pd1": -0.04, "Pd2": -0.09, "Pd3": -0.02}, "mean_basin_volumes_Å3": {"Pd": 16.0, "Ag": 15.4, "Au": 18.4}}, "structure": {"cell": {"a": 4.057, "b": 4.071, "c": 7.925}, "sites": [["Pd", "1a", 0, 0, 0], ["Pd", "1c", 0, 0, 0.5], ["Pd", "1f", 0.5, 0.5, 0], ["Ag", "1h", 0.5, 0.5, 0.5], ["Ag", "2r", 0, 0.5, 0.2468], ["Au", "2s", 0.5, 0, 0.2463]], "relaxed_in": "r²SCAN", "starting_structure": "a calculated one from the Alexandria database"}, "ground_state": {"method": "r²SCAN", "program": "our DFT code", "energy_above_hull_meV_per_atom": 0, "magnetic_order": "none"}, "run_times": {"this_property": ["Our DFT code, r²SCAN single point with Bader charges (8 atoms, 648 k-points): 36 s on 4 vCPUs (AMD EPYC)."]}}